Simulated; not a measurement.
{"formula": "ZrRu3Ga2", "space_group": "P-3m1", "property": "electric field gradients and quadrupole couplings", "method": {"name": "r²SCAN", "program": "dft", "known_error": "In our tests on 74 crystals, 83 quadrupole couplings of various elements lay typically 10% from the measured ones, and within 25% four times in five, though small ones can be far off."}, "notes": ["The gradients are for atoms at rest. Vzz is the tensor's principal value of largest size. A coupling is the size of eQVzz/h, for the isotope's tabulated quadrupole moment Q (Stone, IAEA, INDC(NDS)-0833, 2021). A site's number counts its element's sites in the structure's order."], "caution": "Some of these results are doubtful; see the notes after them.", "structure": {"cell": {"a": 4.395, "c": 5.274}, "sites": [["Zr", "1a", 0, 0, 0], ["Ru", "1b", 0, 0, 0.5], ["Ru", "2d", "1/3", "2/3", 0.1916], ["Ga", "2d", "1/3", "2/3", 0.6834]], "relaxed_in": "r²SCAN", "starting_structure": "a guess, made by putting other elements into another crystal's structure, and relaxing or resizing it with learned potentials"}, "values": {"sites": {"Zr": {"Vzz_1e21_V_per_m2": 2.58, "asymmetry": 0.0, "isotope": "91Zr", "quadrupole_coupling_size_MHz": 11.0, "highest_NQR_line_MHz": 3.29}, "Ru1": {"Vzz_1e21_V_per_m2": 5.61, "asymmetry": 0.0, "isotope": "101Ru", "quadrupole_coupling_size_MHz": 62.4, "highest_NQR_line_MHz": 18.7}, "Ru2": {"Vzz_1e21_V_per_m2": 2.85, "asymmetry": 0.0, "isotope": "101Ru", "quadrupole_coupling_size_MHz": 31.7, "highest_NQR_line_MHz": 9.5}, "Ga": {"Vzz_1e21_V_per_m2": -0.09, "asymmetry": 0.0, "Vzz_axis": "along c (towards a neighbouring Ru)", "isotope": "69Ga", "quadrupole_coupling_size_MHz": 0.38, "highest_NQR_line_MHz": 0.19}}}, "ground_state": {"method": "r²SCAN", "program": "dft", "energy_above_hull_meV_per_atom": 0, "magnetic_order": "none"}, "notes_on_the_results": {"notes": ["By Löwdin's projections, Ga's p orbital along the axis of Vzz holds 0.77 electrons, and the two across it 0.77 each on average. These counts move charge from anions to cations, so they compare only between sites with like neighbours, and to about 0.03 electron. In our tests an imbalance of under 0.2 electron followed the gradient poorly.", "At Zr, Ru1 and Ru2, a coarser mesh of k-points may change the gradient by up to a quarter, or by 0.04 × 10²¹ V/m² where it is small."]}, "run_times": {"this_property": ["r²SCAN single point with electric field gradients (6 atoms, 5,808 k-points): 15 s on 16 vCPUs (AMD EPYC).", "r²SCAN single point with electric field gradients (6 atoms, 2,304 k-points): 22 s on 4 vCPUs (AMD EPYC).", "r²SCAN single point (6 atoms, 1,152 k-points): 17 s on 4 vCPUs (AMD EPYC).", "Together these used 6.6 vCPU-minutes."]}}